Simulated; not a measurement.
{"formula": "Zr2Ti4Zn3C3", "space_group": "C2/c", "property": "relaxed structure and formation energy", "method": {"name": "r²SCAN", "program": "dft", "known_error": "On alloys and other crystals with few anions or none in our tests, it missed measured formation enthalpies by 0.05 eV per atom and volumes by 1.5% on average. Its competing phases and elements may have used any of our builds. Put on one zero, their energies agreed within 0.13 meV per atom in nine of ten, but about one magnetic run in fifty ended in another state."}, "notes": ["A learned potential took the relaxation's first steps, and DFT finished it. No distortion of lower symmetry was looked for, except any that an order of spins or orbitals brings, so the crystal may be unstable against one.", "The hull is built from a list of measured and predicted phases of these elements, in the same method. Most of those were relaxed by a learned potential and then loosely by DFT, which in a few left the potential's cell as it was.", "In our tests the cohesive energies of 22 transition metals missed by 0.4 eV per atom on average, and a compound carries its elements' errors in proportion.", "The states at the Fermi level are averaged over about 0.1 eV.", "A label such as Ti1 counts that element's sites, in the structure's order.", "Our list of phases has no other structure of this formula, so none was compared."], "values": {"formation_energy_eV_per_atom": -0.703, "energy_above_hull_meV_per_atom": 2, "cohesive_energy_eV_per_atom": 5.48, "band_gap_eV": 0.0, "states_at_fermi_level_per_eV_per_atom": 0.5, "unenhanced_sommerfeld_coefficient_mJ_per_K2_per_mol_of_atoms": 1.19, "density_g_per_cm3": 5.89, "volume_Å3_per_atom": 14.25, "magnetic_order": "none", "dimensions_of_bonding": 3, "is_polar": false, "nearest_neighbours_Å": {"Ti–C": 2.09, "Zr–C": 2.31, "Zn–Zn": 2.7}, "neighbours": {"Zr": "3 C (2 at 2.31 and 1 at 2.32 Å), 8 Ti (4 at 3.09, 2 at 3.15 and 2 at 3.16 Å), 6 Zn at 3.21 to 3.44 Å and 1 Zr at 3.38 Å", "Ti1 and Ti2": "3 C at 2.09 to 2.11 Å, 3 Zn at 2.77 to 2.80 Å, 5 Ti at 2.83 to 3.14 Å and 4 Zr at 3.09 to 3.16 Å", "Zn1 and Zn2": "4 Zn at 2.70 Å, 4 Ti at 2.77 to 2.80 Å and 4 Zr at 3.21 to 3.44 Å", "C1 and C2": "4 Ti at 2.09 to 2.11 Å and 2 Zr at 2.31 to 2.32 Å [CTi₄Zr₂ octahedron, angles 85 to 97°]"}, "lowest_mixture_of_other_formulas": [{"formula": "Ti3C2", "space_group": "Fddd", "share_of_atoms": 0.556, "formation_energy_eV_per_atom": -0.903, "structure_is_from": "Alexandria"}, {"formula": "ZrZn2", "space_group": "Fd-3m", "share_of_atoms": 0.25, "formation_energy_eV_per_atom": -0.374, "structure_is_from": "the Materials Project"}, {"formula": "Zr3Zn3C", "space_group": "Fd-3m", "share_of_atoms": 0.194, "formation_energy_eV_per_atom": -0.565, "structure_is_from": "the Materials Project"}], "energy_above_that_mixture_meV_per_atom": 2}, "structure": {"cell": {"a": 9.338, "b": 5.392, "c": 13.959, "beta": 103.3}, "sites": [["Zr", "8f", 0.0448, 0.0818, 0.8936], ["Ti", "8f", 0.1105, 0.4116, 0.08], ["Ti", "8f", 0.2252, 0.4189, 0.42], ["Zn", "4e", 0, 0.4317, 0.25], ["Zn", "8f", 0.2412, 0.1568, 0.2498], ["C", "4c", 0.25, 0.25, 0], ["C", "8f", 0.0843, 0.2528, 0.4999]], "relaxed_in": "r²SCAN", "before_relaxation": {"source": "a calculated one from the Open Quantum Materials Database", "space_group": "C2/c", "cell": {"a": 9.387, "b": 5.417, "c": 13.995, "beta": 103.4}, "sites": [["Zr", "8f", 0.0447, 0.082, 0.8941], ["Ti", "8f", 0.1107, 0.4117, 0.0798], ["Ti", "8f", 0.225, 0.4187, 0.4203], ["Zn", "4e", 0, 0.4288, 0.25], ["Zn", "8f", 0.2419, 0.1562, 0.25], ["C", "4c", 0.25, 0.25, 0], ["C", "8f", 0.0841, 0.252, 0.5]]}}, "notes_on_the_results": {"notes": ["Through its 3 C, Zr shares edges with 1 Zr and 2 Ti, and corners with 1 Zr (Zr–C–Zr 180°) and 8 Ti. Through its 3 C, each Ti shares edges with 1 Zr and 2 Ti, and corners with 4 Zr and 5 Ti (Ti–C–Ti 94 to 180°). That count leaves out Zn.", "The formation energy is relative to ω-Zr (lower in r²SCAN than its usual form), ω-Ti (lower in r²SCAN than its usual form), hcp Zn and graphite.", "No lower state came from starting with parallel or opposed spins."]}, "run_times": {"relaxation_and_ground_state": ["The learned potential PET-MAD, first guess at the structure, which DFT may not use (24 atoms): 13 s on 4 vCPUs (AMD EPYC).", "r²SCAN single point, 12 runs: from 8 s (24 atoms, 96 k-points, light settings) to 46 s (48 atoms, 48 k-points, spin-polarised, light settings) on 16 vCPUs, summing to 4.2 min.", "r²SCAN relaxation (24 atoms, 120 k-points, 6 steps): 17 s on 16 vCPUs (AMD EPYC).", "r²SCAN single point with band energies (24 atoms, 144 k-points, bands at 164 k-points): 32 s on 16 vCPUs (AMD EPYC).", "Together these used 80 vCPU-minutes."]}}